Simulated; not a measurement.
{"material": "amorphous Sn₂₈Ga₂₇In₂₇Zn₁₈ oxide", "nominal_atomic_percent": {"Ga": 10.59, "In": 10.59, "O": 60.78, "Sn": 10.98, "Zn": 7.06}, "how_its_cells_were_made": "The learned potential PET-MAD-S 1.6 cooled 6 melts of about 100 atoms (starting temperature 3500 to 4300 K) at 77 to 94 K/ps, with its pressure corrected to DFT's, to 45% of their starting temperature, and then to 300 K in a few ps. VASP, in r²SCAN+rVV10 without spin, then relaxed each glass's atoms and volume at 0 K. Springs kept the hot anions from pairing. So fast a quench leaves more disorder than a real glass has, and the composition may really crystallise or unmix.", "cell": "Number 4 of 6. One cell's values scatter about the glass's.", "atoms_in_the_cell": {"Ga": 10, "In": 10, "O": 59, "Sn": 11, "Zn": 7}, "structure": {"method": "A learned potential's quench, last relaxed in r²SCAN+rVV10 by our DFT code.", "cubic_cell_side_angstrom": 10.725, "positions_angstrom": {"Ga": [[2.56, 2.84, 9.47], [0.28, 5.2, 8.76], [4.9, 8.12, 6.72], [1.34, 5.56, 3.69], [8.41, 0.85, 2.03], [9.67, 9.22, 4.14], [5.58, 9.61, 9.47], [4.94, 2.3, 4.19], [3.37, 3.75, 6.07], [10.3, 2.17, 10.1]], "In": [[2.26, 10.58, 0.18], [4.26, 9.13, 4.02], [8.35, 5.99, 3.82], [4.65, 5.8, 3.74], [10.11, 7.39, 0.87], [5.3, 0.34, 1.4], [6.47, 5.08, 6.43], [5.69, 2.34, 8.84], [8.8, 9.88, 9.47], [7.35, 7.22, 8.96]], "O": [[8.27, 4.49, 5.38], [10.44, 8.98, 2.52], [3.68, 1.65, 8.52], [1.32, 1.67, 10.11], [6.46, 1.91, 5.12], [10.66, 5.95, 7.13], [4.43, 4.12, 7.69], [8.23, 10.19, 0.77], [9.02, 1.95, 3.68], [8.29, 0.52, 6.18], [10.08, 2.56, 6.45], [0.68, 6.38, 10.07], [1.96, 4.83, 5.65], [9.1, 7.73, 5.02], [1.44, 1.08, 6.78], [2.86, 4.79, 3.02], [3.37, 2.09, 5.2], [7.93, 5.66, 7.89], [0.94, 6.46, 2.01], [3.3, 3.81, 0.14], [0.04, 10.46, 5.03], [6.83, 1.77, 1.76], [3.94, 7.34, 5.32], [3.49, 6.56, 10.45], [9.91, 3.86, 9.46], [2.46, 10.03, 3.18], [9.69, 1.88, 1.09], [10.02, 9.33, 7.65], [3.52, 7.52, 2.62], [10.44, 4.72, 3.95], [9.55, 1.01, 8.87], [1.42, 8.74, 0.63], [3.36, 1.22, 1.28], [5.9, 9.1, 5.48], [2.6, 7.17, 7.87], [4.48, 9.46, 7.95], [4.93, 4.16, 5.11], [5.57, 5.72, 1.78], [5.69, 8.95, 2.28], [5.4, 6.66, 7.78], [5.92, 0.64, 10.0], [1.33, 2.1, 3.31], [4.8, 3.13, 2.54], [6.45, 6.33, 4.67], [4.18, 9.51, 0.17], [8.11, 10.13, 3.44], [7.12, 3.04, 7.47], [9.12, 7.86, 9.88], [8.44, 7.06, 2.05], [7.11, 9.24, 8.4], [3.08, 10.08, 5.69], [5.15, 0.39, 3.65], [6.54, 3.78, 10.19], [8.27, 4.28, 2.27], [6.17, 7.96, 10.45], [1.99, 4.38, 8.58], [1.27, 7.29, 4.43], [0.9, 3.8, 1.35], [1.83, 9.87, 8.97]], "Sn": [[1.85, 0.67, 4.66], [2.93, 10.7, 7.58], [10.12, 3.22, 2.59], [1.58, 8.31, 2.64], [3.7, 5.72, 8.65], [10.22, 0.48, 6.95], [6.47, 3.82, 1.47], [8.28, 2.54, 5.63], [2.72, 3.01, 1.97], [4.76, 7.56, 1.01], [6.84, 10.67, 4.88]], "Zn": [[10.66, 4.37, 5.96], [2.09, 6.87, 6.09], [1.94, 5.44, 0.61], [9.82, 7.64, 6.79], [8.1, 4.02, 8.89], [7.57, 8.71, 1.84], [1.72, 7.99, 9.46]]}}, "density": {"method": "The volume that VASP's r²SCAN+rVV10 gave after the learned potential's quench.", "known_error": "It was 4% from the measured density (root mean square) in 45 oxide glasses and dense films.", "g_per_cm3": 6.13}, "thermal_conductivity": {"method": "Calculated by the harmonic theory of Allen and Feldman, in r²SCAN+rVV10 without spin, by our plane-wave PAW DFT code. That relaxed the cell's atoms again at its volume, to 0.003 eV/Å, and found its force constants by perturbation theory, at 500 eV and Γ. They were interpolated to 4×4×4 wavevectors, with the long-ranged forces of the Born charges. A mode's diffusivity sums its couplings to the others by the heat flux, and we gave that sum's delta function a Gaussian's standard deviation of 1 meV, which is four spacings of the lower half of the modes. The modes have Bose–Einstein statistics, and the structure is frozen at every temperature. Anharmonicity, the long free paths of sound waves, any electrons' heat and a film's interfaces are left out.", "known_error": "It usually reads low, and it failed its check on films. For about 55 bulk oxide glasses at room temperature, it gave a median 0.8 of the measured value, and 0.65 to 1.1 for eight in ten. About a quarter of those were measured as diffusivities, which we multiplied by our own heat capacities. For 19 oxide and nitride films the median was 0.8 too, but that range was 0.5 to 1.6, and it predicted the changes between one laboratory's films no better than assuming none. In–Zn and In–Ga–Zn oxides read 0.45 to 0.75, and no oxide of Hf or Zr could be checked. Other temperatures are nearly unchecked, and the cold values can be much lower still, as Si₃N₄'s was at 100 K.", "at_300_k_w_per_m_k": 0.786, "along_x_y_and_z_at_300_k_w_per_m_k": [0.733, 0.82, 0.804], "by_temperature_w_per_m_k": {"100 K": 0.446, "150 K": 0.585, "200 K": 0.678, "250 K": 0.742, "300 K": 0.786, "400 K": 0.84, "500 K": 0.869, "600 K": 0.886}}, "dielectric_response": {"method": "Perturbation theory in r²SCAN+rVV10 by our DFT code, on a shifted 2×2×2 mesh, with the ions' part from the harmonic modes at Γ. One soft mode can dominate that part in a cell.", "known_error": "These weren't themselves checked against measurements. In 356 oxide cells both constants were a median 2% above those of a method in VASP, whose static constant erred by about 25% against measured oxides. That one was 1.6 to 1.8 times too high for five of nine films with much La or Zr, and only 0.4 to 0.6 of the four highest measured constants, those of Nb₂O₅, SrTa₂O₆, LaLuO₃ and a bismuth borate.", "electronic_dielectric_constant": 4.19, "static_dielectric_constant": 13.4, "mean_born_charges_e": {"Ga": 2.96, "In": 3.26, "O": -2.06, "Sn": 4.01, "Zn": 2.17}}, "run_times": ["r²SCAN+rVV10 relaxation, perturbation theory with a field and Allen–Feldman sums in our DFT code (97 atoms): 634 s on 16 vCPUs (AMD EPYC)."]}